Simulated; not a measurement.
{"formula": "HfCrMn", "space_group": "Imma", "property": "magnetic moments under pressure", "method": {"name": "r²SCAN, from cells of slightly less and more volume with the shape and atoms relaxed, at 0 K", "program": "dft", "known_error": "In our tests of r²SCAN on three strongly magnetic metals, the net moment's fall with pressure was within 12% of the measured one in two of them, but three times too small in YFe₂, and in 29 crystals whose d ln m/d ln V was 1 or more, another meta-GGA found no magnetic order in half, and typically differed by a factor of two in the rest."}, "notes": ["r²SCAN can give V, Cr or Mn moments that are too large, or that the real metal lacks, and may then make it far too soft. In one test, on ten metals in which a third or more of the atoms were of those elements and had at least 1 μB, three bulk moduli were 24 to 43% below the measured ones, and the rest within 18%.", "The values leave out spin–orbit coupling.", "The remaining notes are on the crystal's structure and ground state.", "r²SCAN puts the magnetic metals Cr, Fe and Co too low in energy beside many of their compounds, so one that has been made can seem unstable, most of all where that element is among its competing phases.", "r²SCAN can give a metal moments that are too large, or that the real one lacks, and can choose the wrong order.", "r²SCAN's large moments on Cr made several metals' volumes over 5% too large in our tests."], "values": {"log_moment_slope_with_log_volume": 1.81, "hydrostatic_bulk_modulus_GPa": 94.8}, "structure": {"cell": {"a": 5.276, "b": 5.169, "c": 6.977}, "sites": [["Hf", "4e", 0, 0.25, 0.6254], ["Cr", "4c", 0.25, 0.25, 0.25], ["Mn", "4a", 0, 0, 0]], "relaxed_in": "r²SCAN", "starting_structure": "a calculated one from the Open Quantum Materials Database"}, "ground_state": {"method": "r²SCAN", "program": "dft", "energy_above_hull_meV_per_atom": 38, "magnetic_order": "ferrimagnetic"}, "notes_on_the_results": {"notes": ["With 2% less and more volume (steps of 0.02 in ln V), and the shape and atoms relaxed, in the same magnetic order, the pressure changes by +1.97 and −1.82 GPa, which is a bulk modulus of 94.8 GPa. Each 1% of volume changes a by 0.28%, b by 0.26% and c by 0.46%.", "The integral of the spin density's size, which is 2.09 μB per atom, changes by −3.72% when squeezed and by +3.52% when stretched, so d ln m/d ln V is 1.81. The net moment changes by +0.007 and −0.018 μB per formula unit."]}, "run_times": {"this_property": ["r²SCAN relaxation in a fixed cell, 6 runs (6 atoms, 10×10×10 k-mesh, spin-polarised): from 25 s (1 step) to 41 s (3 steps) on 16 vCPUs (Intel Xeon), summing to 3.2 min."]}}